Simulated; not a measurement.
{"formula": "HfTiS4", "space_group": "P2/m", "property": "electronic permittivity and Born charges", "method": {"name": "HSE06 perturbation theory, with the ions held, on the structure from r²SCAN+rVV10", "program": "dft", "known_error": "In our tests of HSE06 on 19 crystals without moments, the electronic permittivity was typically 2% from the measured one, and at worst 35% too low."}, "notes": ["The indices and the reflectance, at normal incidence, hold well below the gap and above the vibrations, and the polarisability is by Clausius and Mossotti's relation. A single permittivity is a mean over directions, and the single index and the reflectance follow from the mean electronic permittivity. The principal indices are listed lowest first, and the birefringence is their spread.", "Tensors have x along a and y in the plane of a and b, and a Born tensor is that of the atom at its site's listed position, with a row for each direction of the field. An element's sites are numbered in the structure's order.", "The structure's stability wasn't tested in HSE06.", "The values leave out spin–orbit coupling."], "caution": "Some of these results are doubtful; see the notes after them.", "values": {"electronic_permittivity": 8.92, "refractive_index": 2.99, "principal_refractive_indices": [2.322, 3.254, 3.282], "birefringence": 0.96, "reflectance_below_the_gap": 0.248, "electronic_polarisability_Å3_per_formula_unit": 21.6, "electronic_permittivity_tensor": [[10.6, 0, 0.03], [0, 10.8, 0], [0.03, 0, 5.39]], "born_charges_e": [{"site": "Hf", "mean": 5.05, "tensor": [[7.37, 0, -0.53], [0, 6.1, 0], [-0.18, 0, 1.68]]}, {"site": "Ti", "mean": 5.38, "tensor": [[6.37, 0, 0.5], [0, 7.73, 0], [0.19, 0, 2.04]]}, {"site": "S1", "mean": -2.66, "tensor": [[-3.21, 0, 0.04], [0, -3.88, 0], [0.1, 0, -0.91]]}, {"site": "S2", "mean": -2.55, "tensor": [[-3.66, 0, -0.03], [0, -3.03, 0], [-0.11, 0, -0.95]]}]}, "structure": {"cell": {"a": 6.107, "b": 3.527, "c": 5.803, "beta": 90.07}, "sites": [["Hf", "1a", 0, 0, 0], ["Ti", "1e", 0.5, 0.5, 0], ["S", "2m", 0.344, 0, 0.2415], ["S", "2n", 0.1769, 0.5, 0.7517]], "relaxed_in": "r²SCAN+rVV10", "starting_structure": "a calculated one from the Alexandria database"}, "ground_state": {"method": "r²SCAN+rVV10", "program": "dft", "energy_above_hull_meV_per_atom": 18, "magnetic_order": "none"}, "notes_on_the_results": {"notes": ["Light that passes straight through the layers has indices of 3.254 and 3.282, which differ by 0.028.", "Where the gap without exact exchange is narrow or closed, as it is here, HSE06's electronic permittivity can be far off.", "The remaining notes are on the crystal's structure and ground state.", "At its size, the gap in r²SCAN+rVV10 is typically 20 to 40% too narrow, by our tests, and can be under half the real one."]}, "run_times": {"this_property": ["HSE06 single point (6 atoms, 60 k-points): 9 s on 16 vCPUs (Intel Xeon).", "HSE06 DFPT permittivity and Born charges with their ground state (6 atoms, 60 k-points, 576-point k-mesh for the field's response in a reduced basis, 768-point k-mesh for the sum of the electric susceptibility, 16-point k-mesh for the exact exchange in that response): 11 min on 32 vCPUs (Intel Xeon).", "Together these used 5.7 vCPU-hours."]}}